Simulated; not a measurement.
{"formula": "EuHo2S4", "space_group": "Pnma", "property": "effective masses", "method": {"name": "r²SCAN without spin–orbit coupling or phonons, as the bare bands' conductivity masses, averaged over each edge's carriers at 300 K", "program": "Our DFT code and BoltzTraP2 26.3.1", "known_error": "We have no test on magnets or on bands as narrow as its holes', whose masses depend strongly on the functional, and whose real carriers often hop as small polarons."}, "notes": ["A carrier's mass is the harmonic mean over directions.", "The distance to the next band is the least at one k-point, among the states within 0.1 eV of the edge.", "Spin–orbit coupling on its heavy atoms can change the masses markedly.", "Real 4f levels, which are left out, can lie within the gap, and then take the place of a band edge.", "The moments are held in their order, which a real crystal may have lost at 300 K. Another order, even of nearly the same energy, can halve or double a heavy mass.", "Values are capped at 50 mₑ. A heavier mass is only rough, and the interpolation's noise can make it far too light.", "r²SCAN puts europium's filled 4f states too high, so the holes here may be theirs where a real crystal's aren't.", "The remaining notes are on the crystal's structure and ground state.", "Ho is calculated as trivalent, with its 4f electrons held in the core, so their moment and levels are left out. Its PAW file is pslibrary's, regenerated with an added f projector that was set by agreement with VASP.", "r²SCAN can make the volume of a compound of divalent Eu 5% too small.", "r²SCAN puts europium's filled 4f states too high, so the real gap may be much wider than r²SCAN's.", "r²SCAN can choose the wrong magnetic order, or give one to a crystal that really has none."], "caution": "Some of these results are doubtful; see the notes after them.", "values": {"electron_mass_mₑ": 0.64, "electron_masses_by_direction_mₑ": {"along b": 0.37, "along c": 0.75, "along a": 1.5}, "electron_density_of_states_mass_mₑ": 0.75, "effective_density_of_conduction_states_at_300_K_per_cm3": 1.6e+19, "conduction_bottom_at": "Γ", "distance_to_the_next_conduction_band_of_its_spin_eV": 0.25, "hole_mass_mₑ": "over 50", "hole_masses_by_direction_mₑ": {"along b": "over 50", "along c": "over 50", "along a": "over 50"}, "hole_density_of_states_mass_mₑ": 41, "effective_density_of_valence_states_at_300_K_per_cm3": 6.5e+21, "valence_top_at": "Γ", "distance_to_the_next_valence_band_of_its_spin_eV": 0.0}, "structure": {"cell": {"a": 11.872, "b": 3.946, "c": 14.192}, "sites": [["Eu", "4c", 0.2425, 0.25, 0.1622], ["Ho", "4c", 0.0673, 0.25, 0.3893], ["Ho", "4c", 0.0821, 0.25, 0.8999], ["S", "4c", 0.0877, 0.25, 0.5789], ["S", "4c", 0.2929, 0.25, 0.823], ["S", "4c", 0.3686, 0.25, 0.5287], ["S", "4c", 0.4764, 0.25, 0.2843]], "relaxed_in": "r²SCAN", "starting_structure": "a calculated one from the Materials Project"}, "ground_state": {"method": "r²SCAN", "program": "our DFT code", "energy_above_hull_meV_per_atom": 0, "magnetic_order_without_the_4f_moments_of_Ho": "antiferromagnetic", "kind_of_order_is_decided_in_this_method": false}, "notes_on_the_results": {"notes": ["Holes, whose edge lies at Γ: 98 mₑ along b, 1700 along c and 3100 along a, with a harmonic mean of 270. Their density-of-states mass, with all bands and valleys, is 40.7 mₑ. Two bands of one spin meet at the edge, to within 5 meV.", "The gap of these bands, 0.18 eV, is well under HSE06's, 1.65, so their edges may be other states than the real ones, or have other shapes.", "The remaining notes are on the crystal's structure and ground state.", "The magnetic order is undecided, since the lowest states are too close to rank with confidence."]}, "run_times": {"this_property": ["Our DFT code, r²SCAN single point with band energies, 7 runs (28 atoms, 56 k-points, spin-polarised): from 38 s (bands at 1 k-point) to 7.5 min (bands at 320 k-points) on 16 vCPUs, summing to 20 min.", "BoltzTraP2, band interpolation and Boltzmann transport (28 atoms, 32 bands, 313 irreducible k-points): 18 s on 4 vCPUs (Intel Xeon).", "Together these used 5.3 vCPU-hours."]}}